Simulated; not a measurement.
{"material": "amorphous SiO₂/largely crystalline HfO₂ with an oxide layer of 75% Sr and 25% Sn", "family": "dipole layers between amorphous silica and largely crystalline hafnia", "design": {"dopant": "Sr", "codopant": "Sn", "share": 25}, "added_cations_1e14_per_cm2": {"Sn": 1.81, "Sr": 5.44}, "method": "Learned potentials made this structure. NEP89 quenched the two films, and PET-MAD relaxed them, and then, with every mass set to 25 u, melted the middle of the stack at 5000 K, held it at 3200 K for 4.5 ps, cooled it to 1400 K in 9 ps and then to 100 K, and relaxed it. r²SCAN at 500 eV (PAW, Γ point, dipole correction) then relaxed it for up to 12 steps, towards 0.12 eV/Å. Atoms tagged 0 stayed where the potentials put them, and those tagged 2 moved as one body. The undoped stacks' and crystalline oxides' values were calculated beforehand in the DFT code, with the same PAW files. A threshold shift is the vacuum step of a blank, which is the same stack with a layer of HfO₂, less this stack's.", "check_against_measurements": "This method missed its check: for six elements, differences between mean shifts were 0.32 V off, where 0.25 was allowed and predicting no change gives 0.44. That supports a large change's direction, and not its size. The other quantities are unchecked. No measured shift was compared for Sn. Measured with Sr alone, in other stacks: the most negative of five caps of unknown dose (Kirsch et al., Applied Physics Letters, 2008), whose shifts were 0.25 to 0.6 V in size (Sivasubramani et al., VLSI Symposium 2007).", "limits": "There is no silicon channel, gate metal or fixed charge, and the layer was put at the interface by hand. The potentials have no explicit long-range electrostatics. PET-MAD's energies favour large dipoles more than r²SCAN's do, so it probably exaggerates differences between layers. The slab's free faces can set its gap. The melt's height is fixed by an assumed volume for each oxide, which the added thickness mostly repeats.", "note": "This is one small glass. Its step scatters from glass to glass by 0.6 to 1.2 V, depending on the layer, so only the mean of many is a prediction. A state's shares are as the DFT code divides it among the atoms, and another division would give other shares.", "zero_of_the_shifts": "The blank only adds HfO₂ to HfO₂, which should shift nothing, yet its vacuum step lies 0.26 ± 0.05 V from that of the stack with no layer, for an unknown cause. So the zero of these shifts is unsure by about that much, and those from the blank were mostly more negative than the measured ones.", "threshold_shift_of_all_cells_V": {"mean": -0.89, "standard_error": 0.088, "cells": 121, "mean_from_the_stack_with_no_layer": -0.623}, "r2SCAN": {"vacuum_step_hafnia_less_silica_eV": -0.115, "slab_gap_eV": 3.458, "highest_filled_state_shares": {"Si": 0.0, "O": 0.95, "Hf": 0.05, "Sn": 0.0, "Sr": 0.0}, "lowest_empty_state_shares": {"Si": 0.06, "O": 0.6, "Hf": 0.07, "Sn": 0.22, "Sr": 0.06}, "threshold_shift_V": -1.289, "largest_force_left_eV_per_angstrom": 0.102, "dopants": {"Sn": {"effective_coordination_number": 5.32, "oxygen_bond_angstrom": 2.029, "share_of_its_oxygens_on_Si": 0.64, "share_of_its_oxygens_on_Hf": 0.55}, "Sr": {"effective_coordination_number": 5.88, "oxygen_bond_angstrom": 2.556, "share_of_its_oxygens_on_Si": 0.38, "share_of_its_oxygens_on_Hf": 0.75}}, "Si_O_Si_bridges": 42, "oxygens_on_one_Si": 12, "O_O_bonds": 0}, "structure_from_the_learned_potentials": {"cell_angstrom": [10.5, 10.5, 29.0], "elements": "Si O Si O O Si Si O Si O O O O Si O Si O O O O Si O Si O O Si Si Si O O O O Si O O Si O O O Si O O O Si O Si O O O O O O O Si Si O O O O O O O Si Si Si O Si O O Si O O O Hf O O O Hf Hf O Hf O O O O O O O O O O Hf O O O Hf O O O Hf O O O O O Hf O O O Hf O Hf O Hf Hf O Hf O O O O O Hf Hf O Hf Hf O O O Hf O Hf Hf O O Hf O O O Hf O Hf Hf Sn O O O Sn Sr O Sr O O Sr Sr Sr O O O O Sr", "tags": "000011000110111111111010000111101010110101001101010011001110000000001100122111212212122122211111112122112221221221221211122211112212211221222111111111111111111111", "positions_angstrom": [[4.75, 7.036, 8.589], [2.42, 5.132, 5.844], [0.911, 1.338, 6.108], [9.968, 1.146, 5.339], [8.185, 0.974, 12.073], [7.4, 5.736, 9.22], [4.015, 5.354, 6.221], [6.361, 6.863, 8.799], [9.177, 10.267, 5.772], [10.134, 8.125, 9.586], [5.649, 0.437, 11.79], [8.077, 5.046, 7.942], [0.065, 4.174, 10.057], [4.274, 0.559, 10.923], [6.657, 4.604, 10.094], [9.184, 7.762, 10.814], [2.54, 4.17, 10.613], [8.329, 6.531, 10.268], [4.57, 0.582, 9.328], [2.071, 8.73, 9.502], [1.505, 4.604, 9.411], [4.184, 5.686, 7.83], [2.997, 8.311, 10.748], [8.884, 2.545, 8.054], [4.571, 6.675, 5.433], [6.017, 2.934, 6.196], [1.333, 4.062, 6.437], [6.836, 1.449, 11.37], [2.424, 7.46, 12.018], [6.426, 5.404, 12.713], [3.48, 9.729, 11.366], [9.097, 10.41, 7.412], [10.18, 3.936, 11.644], [2.568, 8.235, 5.452], [3.691, 2.009, 11.242], [8.727, 3.839, 7.081], [8.498, 9.202, 11.157], [6.976, 1.39, 9.751], [7.56, 3.459, 5.992], [8.122, 1.402, 15.845], [10.188, 4.301, 6.444], [8.648, 4.345, 11.842], [1.618, 2.688, 5.602], [0.97, 7.788, 8.805], [1.432, 6.227, 9.102], [9.368, 0.131, 11.319], [4.386, 8.223, 7.529], [10.462, 10.337, 12.482], [6.209, 0.022, 7.448], [9.771, 0.7, 9.856], [0.701, 8.116, 7.27], [10.209, 9.089, 5.252], [10.353, 2.41, 12.081], [3.029, 3.311, 11.944], [6.171, 10.5, 5.818], [0.667, 1.459, 7.708], [0.194, 2.58, 17.931], [6.473, 2.905, 11.975], [4.188, 7.387, 10.092], [5.818, 1.536, 5.357], [7.659, 10.104, 5.242], [1.819, 3.884, 7.958], [4.148, 8.184, 5.906], [5.887, 1.155, 8.558], [1.2, 8.951, 5.966], [4.926, 4.071, 5.804], [9.696, 1.158, 8.298], [5.078, 9.391, 5.317], [9.812, 7.358, 12.237], [7.058, 4.431, 11.655], [1.77, 10.483, 5.978], [5.759, 2.565, 7.767], [9.178, 5.44, 19.027], [4.257, 2.51, 23.333], [0.257, 9.514, 21.745], [8.0, 2.892, 15.327], [4.887, 6.319, 18.384], [4.992, 8.008, 19.424], [6.923, 7.76, 22.231], [1.579, 0.434, 15.074], [4.26, 6.009, 23.332], [3.114, 0.761, 23.755], [10.282, 10.297, 18.491], [5.556, 7.759, 23.703], [3.954, 3.382, 19.146], [0.259, 6.012, 21.745], [5.508, 9.513, 21.747], [0.624, 2.987, 15.144], [0.304, 4.26, 23.7], [8.033, 2.51, 21.942], [8.036, 6.011, 21.94], [6.841, 0.152, 18.008], [4.977, 5.515, 15.672], [6.881, 7.499, 20.001], [3.756, 7.966, 15.915], [0.499, 6.018, 19.53], [0.636, 4.836, 12.611], [0.942, 6.37, 17.592], [8.364, 4.26, 23.753], [7.204, 5.728, 18.939], [5.505, 2.512, 21.746], [3.116, 7.761, 23.754], [6.459, 7.924, 14.634], [1.358, 7.789, 20.052], [0.254, 2.509, 21.742], [9.509, 2.509, 23.33], [3.113, 4.261, 23.758], [1.651, 1.005, 20.117], [5.555, 4.259, 23.702], [9.512, 9.509, 23.333], [5.938, 8.833, 17.806], [9.508, 6.009, 23.33], [0.307, 0.761, 23.702], [2.028, 2.75, 18.788], [1.672, 4.261, 22.229], [2.786, 9.511, 21.943], [0.467, 0.766, 16.844], [5.508, 6.01, 21.745], [4.106, 2.986, 15.682], [3.575, 9.27, 19.093], [1.417, 4.338, 20.016], [8.366, 0.762, 23.757], [4.259, 9.511, 23.332], [6.922, 0.76, 22.232], [9.454, 0.651, 15.182], [1.594, 9.664, 19.217], [4.406, 4.384, 17.257], [6.247, 3.878, 17.918], [2.783, 2.511, 21.944], [2.786, 6.009, 21.943], [1.795, 7.507, 16.206], [5.556, 0.762, 23.704], [1.672, 0.76, 22.228], [2.438, 3.816, 14.864], [6.971, 4.106, 20.189], [8.034, 9.511, 21.949], [1.674, 7.76, 22.229], [2.39, 4.099, 17.118], [8.365, 7.758, 23.757], [0.306, 7.762, 23.701], [6.921, 4.26, 22.229], [5.312, 1.256, 18.015], [5.772, 7.288, 16.288], [5.743, 2.63, 19.538], [0.528, 1.429, 13.706], [2.211, 2.526, 13.16], [7.404, 6.319, 17.062], [1.528, 9.216, 17.145], [0.94, 6.692, 13.174], [3.812, 0.049, 16.243], [2.284, 1.095, 17.668], [8.598, 8.921, 14.025], [2.15, 5.868, 14.662], [7.017, 0.926, 19.939], [4.566, 6.695, 13.35], [9.622, 4.381, 16.617], [5.981, 3.61, 14.349], [6.879, 0.337, 15.842], [8.412, 1.374, 17.478], [0.37, 7.777, 14.755], [3.778, 4.294, 12.994], [9.447, 1.692, 19.833]]}, "structure_after_r2SCAN": {"cell_angstrom": [10.5, 10.5, 29.0], "elements": "Si O Si O O Si Si O Si O O O O Si O Si O O O O Si O Si O O Si Si Si O O O O Si O O Si O O O Si O O O Si O Si O O O O O O O Si Si O O O O O O O Si Si Si O Si O O Si O O O Hf O O O Hf Hf O Hf O O O O O O O O O O Hf O O O Hf O O O Hf O O O O O Hf O O O Hf O Hf O Hf Hf O Hf O O O O O Hf Hf O Hf Hf O O O Hf O Hf Hf O O Hf O O O Hf O Hf Hf Sn O O O Sn Sr O Sr O O Sr Sr Sr O O O O Sr", "tags": "000011000110111111111010000111101010110101001101010011001110000000001100122111212212122122211111112122112221221221221211122211112212211221222111111111111111111111", "positions_angstrom": [[4.75, 7.036, 8.589], [2.42, 5.132, 5.844], [0.911, 1.338, 6.108], [9.968, 1.146, 5.339], [8.195, 0.946, 12.055], [7.382, 5.718, 9.213], [4.015, 5.354, 6.221], [6.361, 6.863, 8.799], [9.177, 10.267, 5.772], [10.141, 8.101, 9.593], [5.629, 0.437, 11.783], [8.077, 5.046, 7.942], [0.096, 4.216, 10.02], [4.279, 0.587, 10.884], [6.625, 4.577, 10.058], [9.153, 7.747, 10.791], [2.6, 4.254, 10.545], [8.318, 6.509, 10.247], [4.578, 0.537, 9.292], [2.072, 8.774, 9.431], [1.529, 4.638, 9.384], [4.184, 5.686, 7.83], [2.979, 8.377, 10.693], [8.884, 2.545, 8.054], [4.571, 6.675, 5.433], [6.017, 2.934, 6.196], [1.333, 4.062, 6.437], [6.833, 1.439, 11.385], [2.378, 7.497, 11.908], [6.502, 5.438, 12.642], [3.428, 9.794, 11.334], [9.097, 10.41, 7.412], [10.195, 3.93, 11.593], [2.568, 8.235, 5.452], [3.779, 2.088, 11.091], [8.727, 3.839, 7.081], [8.46, 9.189, 11.095], [6.964, 1.393, 9.759], [7.56, 3.459, 5.992], [8.314, 1.538, 15.587], [10.188, 4.301, 6.444], [8.65, 4.27, 11.735], [1.618, 2.688, 5.602], [0.97, 7.788, 8.805], [1.466, 6.248, 9.056], [9.352, 0.098, 11.268], [4.386, 8.223, 7.529], [10.51, 10.303, 12.345], [6.209, 0.022, 7.448], [9.759, 0.689, 9.827], [0.701, 8.116, 7.27], [10.209, 9.089, 5.252], [10.403, 2.392, 11.966], [3.133, 3.373, 11.835], [6.171, 10.5, 5.818], [0.667, 1.459, 7.708], [0.32, 2.737, 17.752], [6.479, 2.894, 11.992], [4.191, 7.444, 10.075], [5.818, 1.536, 5.357], [7.659, 10.104, 5.242], [1.819, 3.884, 7.958], [4.148, 8.184, 5.906], [5.887, 1.155, 8.558], [1.2, 8.951, 5.966], [4.926, 4.071, 5.804], [9.696, 1.158, 8.298], [5.078, 9.391, 5.317], [9.768, 7.338, 12.21], [7.063, 4.401, 11.611], [1.77, 10.483, 5.978], [5.759, 2.565, 7.767], [9.299, 5.639, 18.716], [4.365, 2.737, 23.023], [0.364, 9.74, 21.435], [8.301, 3.033, 15.063], [4.938, 6.533, 18.132], [5.099, 8.217, 19.174], [7.031, 7.986, 21.92], [1.759, 0.375, 14.79], [4.367, 6.235, 23.022], [3.222, 0.987, 23.445], [10.459, 10.48, 18.209], [5.664, 7.985, 23.392], [4.072, 3.57, 18.898], [0.367, 6.239, 21.434], [5.615, 9.739, 21.436], [0.818, 2.865, 15.069], [0.412, 4.486, 23.389], [8.141, 2.736, 21.631], [8.143, 6.237, 21.629], [6.934, 0.345, 17.719], [5.042, 5.694, 15.453], [7.007, 7.725, 19.674], [3.84, 8.115, 15.616], [0.608, 6.215, 19.267], [0.595, 4.846, 12.594], [1.089, 6.552, 17.348], [8.471, 4.487, 23.442], [7.342, 5.946, 18.638], [5.612, 2.738, 21.436], [3.223, 7.988, 23.444], [6.477, 8.076, 14.342], [1.509, 7.973, 19.768], [0.362, 2.736, 21.432], [9.616, 2.736, 23.019], [3.22, 4.487, 23.447], [1.782, 1.203, 19.825], [5.662, 4.486, 23.392], [9.619, 9.736, 23.023], [6.01, 9.04, 17.511], [9.616, 6.236, 23.02], [0.415, 0.988, 23.392], [2.142, 2.9, 18.582], [1.78, 4.487, 21.919], [2.893, 9.738, 21.632], [0.686, 0.942, 16.569], [5.615, 6.236, 21.435], [4.206, 3.123, 15.514], [3.729, 9.517, 18.831], [1.566, 4.568, 19.723], [8.473, 0.989, 23.447], [4.367, 9.737, 23.021], [7.03, 0.987, 21.921], [9.611, 0.711, 14.96], [1.739, 9.831, 18.973], [4.451, 4.652, 17.089], [6.334, 4.111, 17.595], [2.89, 2.738, 21.634], [2.894, 6.236, 21.632], [1.89, 7.706, 15.97], [5.663, 0.988, 23.394], [1.779, 0.986, 21.917], [2.558, 3.886, 14.718], [7.08, 4.331, 19.872], [8.142, 9.737, 21.638], [1.782, 7.987, 21.918], [2.46, 4.286, 16.863], [8.473, 7.984, 23.446], [0.414, 7.988, 23.39], [7.029, 4.487, 21.918], [5.448, 1.483, 17.689], [5.841, 7.483, 16.023], [5.877, 2.844, 19.23], [0.663, 1.406, 13.522], [2.286, 2.584, 12.998], [7.499, 6.557, 16.768], [1.718, 9.399, 16.933], [0.938, 6.723, 13.082], [3.979, 0.204, 15.955], [2.471, 1.339, 17.348], [8.654, 9.007, 13.964], [2.187, 5.949, 14.508], [7.116, 1.122, 19.634], [4.612, 6.754, 13.16], [9.873, 4.517, 16.391], [6.173, 3.765, 14.408], [7.028, 0.525, 15.529], [8.535, 1.521, 17.22], [0.395, 7.883, 14.606], [3.867, 4.361, 12.878], [9.57, 1.779, 19.569]]}, "run_times": ["melt and quench of 2 cells with the learned potential PET-MAD, 64 runs (162 atoms): 2,131 to 4,715 s each on 4 vCPUs (AMD EPYC, Intel Xeon).", "r²SCAN relaxation, 127 runs (162 atoms): 116 to 2,075 s each on 16 vCPUs (AMD EPYC, Intel Xeon).", "HSE06 single point, 3 runs (162 atoms): 518 to 958 s each on 16 vCPUs (AMD EPYC)."]}